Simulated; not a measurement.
{"property": "binding energies and charge levels of a defect pair", "host": "wurtzite ZnO", "formula": "ZnO", "space_group": "P6_3mc", "defect": "In on a site of Zn next to an interstitial H", "symbol": "In_Zn–H_i", "method": "The defects' values and the gaps are calculated by DFT, and not measured. The main ones are the hybrid HSE06's, with PBE0's and r²SCAN's beside them where those were obtained. The program is the DFT code, a plane-wave PAW code, at 420 eV, with one mean-value k-point in each supercell. In every functional the cell is held at r²SCAN's lattice, and the host's sites and the distances between them are r²SCAN's. At each charge r²SCAN relaxed many starts in the small cell (sites, bonds made or broken, spins and random moves), and the best of those in the main cell. HSE06 then relaxed the best few at the charges that might be stable, with further starts where a carrier might settle on one atom. PBE0, whose gap is wider, relaxed HSE06's lowest states again. Charged cells have Kumagai and Oba's correction (Phys. Rev. B 89, 195205), by our own code, with the static permittivity. Band edges are the perfect crystal's in the same functional, a hybrid's from a coarse mesh plus r²SCAN's change to a fine one, and they aren't shifted to the measured gap. As a check of the size, r²SCAN's lowest structures were relaxed again in the large cell. There is no spin–orbit coupling, dispersion term or vibrational energy. Each run's spin is collinear and fixed. Open shells with no net spin were tried only on dangling bonds in a covalent crystal, or where some moments had turned over by themselves. Holes on separate anions were mostly tried only with parallel spins, so their net spin is undecided.", "known_error": "Against 60 measured levels of pairs, most of them in Si and none a deep one in an oxide, this method's HSE06 missed by 0.09 eV on average and by at most 0.42, so close levels or spins may be in the wrong order, and 14 of the 60 came out metastable or at or beyond a band's edge. Against 18 measured binding energies HSE06 missed by 0.21 eV on average and by at most 0.74, nearly always binding too strongly. Other functionals' values weren't checked against measurements. Levels in wide-gap oxides and nitrides are probably less sure, since they move with the share of exact exchange. The large cell moved about 95% of r²SCAN's levels and bindings by 0.09 eV or less, though it tends to move a layered host's further. Searching 61 defects again, with three times the random moves, found a lower state in HSE06 for 5 of them, by 0.2 to 0.5 eV, and at 7 of 183 stable charges.", "definitions": "The two parts are nearest neighbours of their kinds of site, and an interstitial lies beside its partner or on an atom beside it. A binding energy is the separate parts' energy less the pair's, so it's positive where they attract. At a fixed charge the parts share it in the cheapest way that their counted states allow, which may leave a hole (h⁺) or an electron (e⁻) to the crystal. At a given Fermi level each has its own stable charge, and electrons come and go at that level. A neutral defect is the lowest of its neutral state and its charged ones with their carriers given to the crystal, at the band's edge or self-trapped. Each charge has the lowest sites, shape and spin that were found for it, so a level may join states on unlike sites. Levels are thermodynamic. Stable charges, structures and unlabelled values are HSE06's. A level at or just beyond an edge is of a localised state, and may lie inside the real gap, above all where HSE06's is too narrow. Another functional's values are for the same charges, from its own valence band, and may lie outside its own gap. They're left out where no such state was obtained in it, or its lowest isn't counted. A state isn't counted if a carrier has over 30% of its weight spread on the far half of the atoms, so shallow, hydrogen-like levels are missing, and such a donor or acceptor shows as charged across the gap. Nor is one in which the host breaks down at an extreme charge, by joining its anions with more holes than the parts bring or by further atoms leaving their sites, though most that have a milder charge's shape do count, as do most pairs with v_O at +2. Such states weren't searched in full. A state's energy is its cell's less the perfect cell's, with its electrons exchanged at the valence band's top and no reservoir for its atoms. Its nearest atoms are in Å from its middle. An atom's moment is the spin in its share of the cell, which can be a neighbour's dangling bond's. A small v is a vacancy.", "notes_with_values_in_HSE06_unless_they_name_another_method": [], "band_gap_eV": {"HSE06": 2.53, "PBE0": 3.21, "r2SCAN": 1.24}, "binding_energies": {"at_fixed_charge": [{"reaction": "In_Zn(+1) + H_i(+1) → In_Zn–H_i(+2)", "binding_eV": {"HSE06": -0.52, "PBE0": -0.52, "r2SCAN": -0.52, "r2SCAN_in_the_large_cell": -0.5}}, {"reaction": "In_Zn(+1) + H_i(+1) + 2 e⁻ → In_Zn–H_i(0)", "binding_eV": {"HSE06": -0.37}}], "by_fermi_level_in_HSE06": [{"fermi_level": "the valence band's top", "reaction": "In_Zn(+1) + H_i(+1) → In_Zn–H_i(+2)", "binding_eV": {"HSE06": -0.52}}, {"fermi_level": "mid-gap", "reaction": "In_Zn(+1) + H_i(+1) → In_Zn–H_i(+2)", "binding_eV": {"HSE06": -0.52}}, {"fermi_level": "the conduction band's bottom", "reaction": "In_Zn(+1) + H_i(+1) + 2 e⁻ → In_Zn–H_i(0)", "binding_eV": {"HSE06": -0.37}}], "between_neutral_defects_in_HSE06": {"binding_eV": {"HSE06": -0.37}, "with_their_carriers_in_the_crystal": ["In_Zn(+1)", "H_i(+1)"]}}, "stable_charges_in_HSE06": [2, 0], "charge_transition_levels": [{"transition": "(+2/0)", "above_valence_band_eV": {"HSE06": 2.46, "PBE0": 2.83, "r2SCAN": 1.44, "r2SCAN_in_the_large_cell": 1.45}, "below_conduction_band_in_HSE06_eV": 0.07}], "levels_of_metastable_charges_between": [{"transition": "(+1/0)", "above_valence_band_eV": {"HSE06": 2.18}, "below_conduction_band_in_HSE06_eV": 0.35}], "parts_alone": {"In_Zn": {"stable_charges_in_HSE06": [1], "charge_transition_levels": []}, "H_i": {"stable_charges_in_HSE06": [1], "charge_transition_levels": []}}, "states": [{"method": "HSE06", "charge": 2, "stable_for_fermi_levels_eV": [0.0, 2.46], "net_spin_μB": 0, "structure": "One In lies on a 4-fold site of Zn, with 4 O at 2.03 to 2.07 Å. One H lies between the sites, with 1 O at 0.97 Å. Those two atoms are 2.90 Å apart.", "energy_eV": {"HSE06": -2301.344}, "of_which_Kumagai_Oba_correction_eV": 0.895, "nearest_atoms": ["In 1.10 0.38 -0.86", "H -1.10 -0.38 0.86", "O -1.86 0.20 1.07", "O 2.78 1.35 -1.45", "O 1.08 -1.58 -1.45", "O -0.59 1.35 -1.47", "O 1.08 0.37 1.21", "Zn -2.25 -1.74 1.94", "O -0.56 -2.39 1.16", "Zn -0.44 1.46 1.93", "Zn -2.23 0.37 -0.98", "Zn 1.10 -1.55 1.86"], "next_state_found": {"method": "HSE06", "higher_by_eV": {"HSE06": 0.04}, "net_spin_μB": 0, "structure": "One In lies on a 4-fold site of Zn, with 4 O at 2.03 to 2.05 Å. One H lies between the sites, with 1 O at 0.97 Å. Those two atoms are 2.77 Å apart."}}, {"method": "HSE06", "charge": 1, "stable_for_fermi_levels_eV": null, "net_spin_μB": 1, "structure": "One In lies on a 4-fold site of Zn, with 4 O at 2.09 to 2.56 Å. One H lies between the sites, with 1 O at 0.98 Å. Those two atoms are 3.53 Å apart. Its largest moments, in μB, are 0.34 on In.", "energy_eV": {"HSE06": -2298.614}, "of_which_Kumagai_Oba_correction_eV": 0.294}, {"method": "HSE06", "charge": 0, "stable_for_fermi_levels_eV": [2.46, 2.53], "net_spin_μB": 0, "structure": "One H lies between the sites, with 1 In at 1.85 Å and 2 Zn at 1.93 Å. One In lies on a 4-fold site of Zn, with 1 H at 1.85 Å and 4 O at 2.08 to 2.12 Å. Those two atoms are 1.85 Å apart.", "energy_eV": {"HSE06": -2296.432}, "of_which_Kumagai_Oba_correction_eV": 0, "nearest_atoms": ["H -0.75 0.43 0.33", "In 0.75 -0.43 -0.33", "Zn -2.32 -0.46 -0.33", "Zn -0.76 2.25 -0.33", "O 2.46 -1.43 -0.97", "O 0.98 1.51 -1.11", "O -0.81 -1.61 -1.11", "O 0.96 -0.55 1.79", "O -2.41 -0.54 1.69", "O -0.74 2.36 1.69", "O -2.43 1.41 -1.05", "Zn -2.34 1.35 2.24", "Zn 0.86 1.39 2.29", "Zn -0.77 -1.44 2.29"], "next_state_found": {"method": "HSE06", "higher_by_eV": {"HSE06": 0.16}, "net_spin_μB": 0, "structure": "One In lies on a 4-fold site of Zn, with 4 O at 2.17 to 2.74 Å. One H lies between the sites, with 1 O at 0.97 Å. Those two atoms are 3.71 Å apart."}}], "search": {"charges_tried": [-2, -1, 0, 1, 2], "r2SCAN_relaxations_in_the_small_cell": 285, "r2SCAN_relaxations_in_the_main_cell": 28, "HSE06_relaxations": 10}, "host_crystal": {"lattice": "relaxed in r²SCAN", "primitive_cell_Å": ["3.2351 0.0000 0.0000", "-1.6176 2.8017 0.0000", "0.0000 0.0000 5.2112"], "atoms_Å": ["Zn 0.0000 1.8678 5.2096", "Zn 1.6176 0.9339 2.6040", "O 0.0000 1.8678 1.9767", "O 1.6176 0.9339 4.5823"], "static_permittivity_in_r2SCAN_xx_yy_zz": [8.8, 8.8, 9.7], "supercells": {"small": {"atoms": 72, "nearest_image_Å": 10}, "main": {"atoms": 140, "nearest_image_Å": 12.4, "matrix": [[2, 4, -1], [1, -3, -1], [-4, -3, -1]], "k_point": [0.23, -0.23, 0.25]}, "large": {"atoms": 280, "nearest_image_Å": 16}}}, "run_times": ["search of many r²SCAN relaxations, four at a time, in the small cell, 9 runs (72 to 73 atoms): 511 to 1,120 s each on 16 vCPUs (AMD EPYC, Intel Xeon).", "r²SCAN relaxation, in the main cell, 29 runs: 40 to 295 s each on 8 vCPUs (AMD EPYC, Intel Xeon).", "HSE06 band edges, in the primitive cell (4 atoms): 8 s on 32 vCPUs (AMD EPYC).", "r²SCAN band edges, in the primitive cell, 2 runs (4 atoms): 5 to 10 s each on 32 vCPUs (AMD EPYC).", "HSE06 relaxation, in the main cell, 11 runs: 5 to 12 s each on one H100.", "r²SCAN relaxation, in the large cell: 57 s on 32 vCPUs (AMD EPYC).", "r²SCAN relaxation, in the large cell, 2 runs: 6 s each on one H100.", "PBE0 relaxation, in the main cell, 3 runs: 5 to 6 s each on one H100.", "PBE0 band edges, in the primitive cell (4 atoms): 7 s on 32 vCPUs (AMD EPYC)."]}